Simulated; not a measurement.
{"formula": "In3GaN4", "space_group": "Cm", "property": "band gap under pressure", "method": {"name": "r²SCAN, from cells of slightly less and more volume with the shape and atoms relaxed, at 0 K", "program": "dft", "known_error": "In our tests of r²SCAN on nine mostly stiff crystals without moments, the gap's dE/d ln V was on average 1.0 eV from the measured one and its dE/dP 7 meV per GPa, though a soft crystal's error per GPa can be many times that."}, "caution": "The crystal's structure or ground state is in some doubt; see the notes after the results.", "values": {"gap_slope_with_pressure_meV_per_GPa": 23.1, "gap_slope_with_log_volume_eV": -3.46, "least_direct_gap_slope_with_log_volume_eV": -3.46, "hydrostatic_bulk_modulus_GPa": 150}, "structure": {"cell": {"a": 12.681, "b": 3.449, "c": 5.992, "beta": 117.93}, "sites": [["In", "2a", 0, 0, 0], ["In", "2a", 0.2441, 0, 0.9068], ["In", "2a", 0.4888, 0, 0.4893], ["Ga", "2a", 0.7457, 0, 0.4176], ["N", "2a", 0.1947, 0, 0.2137], ["N", "2a", 0.4337, 0, 0.0975], ["N", "2a", 0.6827, 0, 0.6624], ["N", "2a", 0.9213, 0, 0.5933]], "relaxed_in": "r²SCAN", "starting_structure": "an ordered model of a disordered alloy, made by putting other elements into a structure from the Materials Project or the Crystallography Open Database and relaxing it with the learned potential PET-OMat"}, "ground_state": {"method": "r²SCAN", "program": "dft", "energy_above_hull_meV_per_atom": 47, "band_gap_eV": 0.33, "magnetic_order": "none"}, "notes_on_the_results": {"notes": ["With 1% less and more volume (steps of 0.01 in ln V), and the shape and atoms relaxed, the pressure changes by +1.53 and −1.46 GPa, which is a bulk modulus of 150 GPa. Each 1% of volume changes a by 0.33%, b by 0.36% and c by 0.32%, and the angles too.", "The r²SCAN gap changes by +35 meV when squeezed and by −35 meV when stretched, so dE/d ln V is −3.46 eV and dE/dP is 23.1 meV per GPa.", "The gap stays direct, so the least direct gap has nearly the same slope.", "The remaining notes are on the crystal's structure and ground state.", "Another structure of this formula, one from the Materials Project in space group P6_3mc, lies 26 meV per atom below the crystal.", "In r²SCAN, a gap as narrow as this crystal's is often half the real one, or less."]}, "run_times": {"this_property": ["r²SCAN relaxation in a fixed cell, 7 runs (8 atoms, 384 k-points): from 7 s (2 steps) to 14 s (4 steps) on 16 vCPUs (AMD EPYC), summing to 79 s.", "r²SCAN single point with band energies, 3 runs (8 atoms, bands at 66 k-points): from 12 s (192 k-points) to 14 s (200 k-points) on 4 vCPUs (AMD EPYC), summing to 40 s.", "Together these used 24 vCPU-minutes."]}}